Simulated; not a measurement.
{"formula": "GaS", "space_group": "P6_3/mmc", "property": "point defect", "of": {"defect": "Cl on S's site"}, "method": {"name": "r²SCAN+rVV10 supercell at one k-point, searched from several starting structures in PBEsol, corrected for its size, and set against HSE06's band edges", "program": "VASP 6.6.1, with our DFT code for the band edges and the permittivity, and pydefect 0.10.1 for the correction", "known_error": "Twenty donors' levels were 0.15 eV from measured ones on average, but the seven deeper than 0.1 eV were 0.4 off and the worst 1.4; formation energies were 0.5 eV off for Schottky and Frenkel pairs, nearly all in halides, and a like calculation of neutral oxygen vacancies was 0.8 eV off."}, "notes": ["Charges from +1 to −1 were calculated, in a supercell of 56 atoms whose images lie 9.5 Å apart. There, at one mean-value k-point, away from Γ, VASP relaxed nine defect structures with PBEsol, and then, with r²SCAN+rVV10, the best at each charge that the defect held. A relaxation stops, often at its first step in the second functional, once it is predicted to gain under 4 meV more in the first or 8 meV in the second, and that gain is counted. One that runs out of steps may have up to 50 meV left. The size correction (after Kumagai and Oba) uses a static permittivity of 5.3 to 9.4 by axis.", "The remaining notes are on the crystal's structure and ground state.", "The gap in r²SCAN+rVV10 is typically 20 to 30% too narrow, by our tests."], "caution": "Some of these results are doubtful; see the notes after them.", "values": {"host_band_gap_eV": 2.33, "stable_charges": [1, 0, -1], "transition_levels": [{"charges": "+1/0", "above_valence_band_eV": 1.63, "below_conduction_band_eV": 0.7}, {"charges": "0/-1", "above_valence_band_eV": 1.76, "below_conduction_band_eV": 0.57}], "formation_energy_with_fermi_level_at_valence_band_top_eV": {"+1": -0.08, "0": 1.54, "-1": 3.31}, "formation_energy_with_fermi_level_in_mid_gap_eV": 1.08, "growth_for_these_energies": {"favours_the_defect": "most", "chemical_potentials_from_elements_at_0_K_eV": {"Cl": -1.89, "S": -1.55}, "in_equilibrium_with": ["elemental Ga", "solid GaCl₂ (structure by analogy)"]}, "unpaired_electrons": {"+1": 0, "0": 1, "-1": 0}, "capture_of_a_carrier": {"charge_before": 0, "captures": "hole", "zero_phonon_line_eV": 1.63, "relaxation_energy_eV": 0.6, "mean_phonon_energy_meV": 21, "huang_rhys_factor": 28.2, "classical_barrier_to_nonradiative_capture_eV": 0.44, "emission_peak_if_radiative_eV": 1.03, "emission_width_at_300_K_eV": 0.43}}, "structure": {"cell": {"a": 3.579, "c": 15.566}, "sites": [["Ga", "4f", "1/3", "2/3", 0.1717], ["S", "4f", "1/3", "2/3", 0.6029]], "relaxed_in": "r²SCAN+rVV10", "starting_structure": "a measured one from the Crystallography Open Database"}, "ground_state": {"method": "r²SCAN+rVV10", "program": "our DFT code", "energy_above_hull_meV_per_atom": 0, "magnetic_order": "none"}, "notes_on_the_results": {"notes": ["Aligned by the mean electrostatic potential, HSE06's valence-band top lies 0.29 eV below r²SCAN+rVV10's, and its conduction-band bottom 0.17 eV above r²SCAN+rVV10's, whose gap is 1.87 eV with the supercell's settings. Unless it is said below, a deep level stays put while those edges move, so its depth changes by that edge's shift.", "At a charge of +1, it has 3 Ga at 2.47 Å, where S had 3 Ga at 2.33 Å. At a charge of 0, with one unpaired electron and 32% of the atoms' spin on one Ga, it has 2 Ga at 2.38 to 2.41 Å, where S had 3 Ga at 2.33 Å (of which 1 Ga is now 3.10 Å away). At a charge of −1, it has 1 Ga at 2.27 Å, where S had 3 Ga at 2.33 Å (of which 2 Ga are now 2.90 to 2.96 Å away), and lies 0.9 Å off the site.", "At a charge of 0 the defect can capture a hole from the valence-band top, which frees 1.63 eV. The atoms then move, by 5.1 amu^½ Å in mass-weighted distance, and give 0.60 eV to phonons, so the emission peaks at 1.03 eV. Of that relaxation, 0.06 eV is the correction for the cell's size, mostly for the ions' polarisation beyond it. The motion and its forces are only those within the cell. By the forces that set off that motion, the phonons' mean energy is 21 meV, and so the Huang–Rhys factor is 28. That makes the band 0.27 eV wide at half its height in the cold, and 0.43 eV at 300 K. The two states' parabolas cross 0.44 eV up, which is the classical barrier to capture without light. Any error in HSE06's gap passes into these energies. Stiff modes rule the phonons' mean energy, so the Huang–Rhys factor is a lower bound. In our tests in GaN, this method's emission peaks were 0.15 to 0.9 eV too low.", "Cl₂ is taken as no richer than at 1000 K and 1 bar, and all else is at 0 K. With the Fermi level less than 0.08 eV above the valence-band top its energy is below zero, so it would form until it had pushed the Fermi level back.", "The charge 0 is stable by only 0.07 eV, which is within this method's error, so it may not be stable at all. Only the nearest neighbours are listed, so longer bonds may be left out."]}, "run_times": {"this_property": ["Our DFT code, r²SCAN single point, 2 runs (8 atoms): 5 s (98 k-points) and 7 s (363 k-points) on 4 vCPUs (AMD EPYC).", "Our DFT code, r²SCAN single point with band energies, 3 runs (8 atoms): from 6 s (98 k-points, bands at 8 k-points) to 8 s (98 k-points, bands at 53 k-points) on 4 vCPUs (AMD EPYC), summing to 21 s.", "Our DFT code, HSE06 single point with band energies (8 atoms, 98 k-points, bands at 2 k-points): 27 s on 16 vCPUs (AMD EPYC).", "Our DFT code, r²SCAN DFPT Γ-point phonons, permittivity and Born charges with their ground state (8 atoms, 128 k-points, further k-points of its own for the field's response): 23 s on 16 vCPUs (AMD EPYC).", "pydefect, finite-size charge corrections, 10 runs: 2 to 3 s each on 4 vCPUs (AMD EPYC), summing to 22 s.", "Its runs, timed or not, include those on the perfect crystal, and any on an element, but not those behind its hull of competing phases."]}}